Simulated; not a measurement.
{"formula": "La4Fe3Al16", "space_group": "P4/mmm", "property": "orbital make-up of the electronic states", "method": {"name": "r²SCAN, with Löwdin's projections of the states", "program": "our DFT code", "known_error": "In our tests on 61 crystals, our DFT code and VASP agreed within 0.05 eV on a centre and 1 point on a share nine times in ten, but another choice of orbitals often changes a share by 10 to 60% of itself, and typically moves a centre by 0.1 eV, or by 0.3 for an early metal's d and 0.7 for a metal's p."}, "notes": ["Our DFT code projects the states on free atoms' orbitals, made orthogonal by Löwdin's method, and our own script averages over energy, so counts and shares are approximate.", "A shell's centre is the mean energy of the middle 80% of its filled states, over all its element's atoms, and its marks are the means around their 10% and 90% points. Its count includes its share of the bonds, so a formally empty shell has one too.", "Energies are from the Fermi level, and states are counted down to −12 eV, or −17 for La 5d and Al 3p. A shell may have gaps between its marks, so its centre is a mean and needn't be a level. Weight in a distant band can pull a mark far out, and the centre too.", "Densities of states are of both spins, and are converged to about 5%, except beside narrow peaks and in dips. Those at the Fermi level are averaged over about 0.1 eV, so beside a steep edge they take in its tail.", "The rest of the states lies in shells that aren't named, such as most elements' outer s, or in no orbital, as between the atoms. Most metals' empty p shells aren't projected on, so their neighbours' counts and shares take in part of that weight.", "The d shell of La is wide enough to take in part of the neighbours' states, so its weight in the filled states and at the Fermi level can be too high.", "The f shell of La is empty in the free atom, so its count is mixed in from other states, and its weight in the filled states and at the Fermi level depends much on the projection.", "The remaining notes are on the crystal's structure and ground state.", "r²SCAN puts the magnetic metals Cr, Fe and Co too low in energy beside many of their compounds, so one that has been made can seem unstable, most of all where that element is among its competing phases.", "r²SCAN can give a metal moments that are too large, or that the real one lacks, and can choose the wrong order."], "caution": "The crystal's structure or ground state is in some doubt; see the notes after the results.", "values": {"filled_shells": {"La 5d": {"electrons_per_atom": 2.8, "centre_eV": -2.37, "lower_mark_eV": -5.5, "upper_mark_eV": -0.6}, "La 4f": {"electrons_per_atom": 0.1, "centre_eV": -1.51, "lower_mark_eV": -4.0, "upper_mark_eV": -0.2}, "Fe 3d": {"electrons_per_atom": 6.9, "centre_eV": -2.23, "lower_mark_eV": -3.5, "upper_mark_eV": -0.7}, "Al 3p": {"electrons_per_atom": 2.0, "centre_eV": -2.93, "lower_mark_eV": -8.0, "upper_mark_eV": -0.8}}, "states_at_the_fermi_level_per_eV_per_atom": 0.31, "mean_states_per_eV_per_atom_in_ranges_from_the_fermi_level": {"−1.5 to 0 eV": 0.61, "−0.3 to 0 eV": 0.35, "0 to 0.3 eV": 0.36, "0 to 1.5 eV": 0.46}, "shares_at_the_fermi_level_percent": {"Al 3p": 36, "Fe 3d": 31, "La 5d": 18, "La 4f": 4, "the rest": 10}, "states_at_the_fermi_level_per_eV_per_atom_of_its_element": {"La 5d": 0.32, "La 4f": 0.071, "Fe 3d": 0.74, "Al 3p": 0.16}}, "structure": {"cell": {"a": 6.224, "c": 11.561}, "sites": [["La", "4i", 0, 0.5, 0.1922], ["Fe", "1a", 0, 0, 0], ["Fe", "2e", 0, 0.5, 0.5], ["Al", "2g", 0, 0, 0.2201], ["Al", "2h", 0.5, 0.5, 0.1949], ["Al", "4j", 0.2813, 0.2813, 0], ["Al", "8r", 0.248, 0.248, 0.3877]], "relaxed_in": "r²SCAN", "starting_structure": "a guess, made by putting other elements into a known structure and scaling its cell"}, "ground_state": {"method": "r²SCAN", "program": "our DFT code", "energy_above_hull_meV_per_atom": 105, "magnetic_order": "antiferromagnetic"}, "notes_on_the_results": {"notes": ["Within 1.5 eV of the Fermi level the density of states, per eV and atom and averaged over about 0.1 eV, is highest (1.00) at −1.25 eV. Within 1.5 eV of the Fermi level it is lowest (0.31) at −0.05 eV.", "The remaining notes are on the crystal's structure and ground state.", "In its magnetic order, a distortion shifts atoms by up to 0.01 Å, which is averaged out in the structure that is given."]}, "run_times": {"this_property": ["Our DFT code, r²SCAN single point with density of states (46 atoms, 108 k-points, 363-point k-mesh for the density of states, spin-polarised): 5.7 min on 16 vCPUs (AMD EPYC)."]}}